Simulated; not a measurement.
{"formula": "TlCu6O8I", "space_group": "Fm-3m", "property": "plasma frequency and Fermi velocity", "method": {"name": "r²SCAN", "program": "The DFT code and BoltzTraP2 26.3.1", "known_error": "In our tests on 28 metals, its plasma frequencies missed the measured ones by 13% in the median and were mostly too high, most of all in the magnets Fe and FeSn, at 1.7 and 2.6 times the measured."}, "notes": ["BoltzTraP2 interpolated the bands from 47 irreducible k-points. The sums over the Fermi surface are at 300 K, without spin–orbit coupling. The plasma frequency is Drude's, unscreened. All electrons are taken to have one mean free path λ, which isn't calculated. Correlations that make electrons heavier are left out.", "These are the figures of the magnetic order that is given, and can change much with that order.", "The remaining notes are on the crystal's structure and ground state.", "Without a U, r²SCAN can turn an insulating oxide or halide with moments into a metal.", "r²SCAN can give a metal moments that are too large, or that the real one lacks, and can choose the wrong order."], "caution": "The crystal's structure or ground state is in some doubt; see the notes after the results.", "structure": {"cell": {"a": 9.234}, "sites": [["Tl", "4a", 0, 0, 0], ["Cu", "24d", 0, 0.25, 0.25], ["I", "4b", 0.5, 0.5, 0.5], ["O", "32f", 0.145, 0.145, 0.145]], "relaxed_in": "r²SCAN", "starting_structure": "a calculated one, made by putting other elements into a structure from the Materials Project or the Crystallography Open Database and relaxing it with the learned potential PET-OMat"}, "values": {"plasma_frequency_eV": 1.65, "rms_fermi_velocity_1e5_m_per_s": 2.16, "resistivity_times_mean_free_path_1e-16_ohm_m2": 42.7, "spin_polarisation_of_current_percent": 91}, "ground_state": {"method": "r²SCAN", "program": "dft", "energy_above_hull_meV_per_atom": 0, "magnetic_order": "ferromagnetic", "kind_of_order_is_decided_in_this_method": false}, "notes_on_the_results": {"notes": ["The mean plasma frequency is 1.61 eV for the majority spin and 0.36 eV for the minority spin, which add in squares. In these sums the two spins have 0.25 and 0.02 states per eV and atom, with root-mean-square velocities of 2.20 and 1.64 × 10⁵ m/s. With one relaxation time, the current's spin polarisation is 91%, in favour of the majority spin.", "The remaining notes are on the crystal's structure and ground state.", "The magnetic order is undecided, since the lowest states are too close to rank with confidence."]}, "run_times": {"this_property": ["r²SCAN single point with band energies, 3 runs (16 atoms, 8×8×8 k-mesh, spin-polarised): from 8 s (bands at 20 k-points) to 38 s (bands at 320 k-points) on 16 vCPUs (AMD EPYC), summing to 55 s.", "BoltzTraP2, band interpolation and Boltzmann transport, 2 runs (16 atoms, 8 bands): 3 s (20 irreducible k-points) and 3 s (47 irreducible k-points) on 4 vCPUs (AMD EPYC).", "Together these used 15 vCPU-minutes."]}}